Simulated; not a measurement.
{"formula": "ErCo6Ge6", "space_group": "P6/mmm", "property": "electric field gradients and quadrupole couplings", "method": {"name": "r²SCAN", "program": "our DFT code", "known_error": "In our tests on 74 crystals, none a known magnet or with a U, 83 quadrupole couplings lay typically 10% from the measured ones, but small ones can be far off, and in four salts with nearly degenerate d orbitals Fe's Mössbauer splittings were mostly 1.6 to 3 times too large."}, "notes": ["The gradients are for atoms at rest. Vzz is the tensor's principal value of largest size. A coupling is the size of eQVzz/h, for the isotope's tabulated quadrupole moment Q (Stone, IAEA, INDC(NDS)-0833, 2021). A site's number counts its element's sites in the structure's order.", "In our tests on five metals of lanthanides with 4f in the core, each relaxed in both codes, our DFT code's and VASP's gradients at atoms other than the lanthanide and Pt differed by up to a quarter, and small ones and their asymmetries by more.", "Any hyperfine field from the 4f moments of Er is left out.", "The remaining notes are on the crystal's structure and ground state.", "Er is calculated as trivalent, with its 4f electrons held in the core, so their moment and levels are left out. Its PAW file is pslibrary's, regenerated with an added f projector that was set by agreement with VASP.", "r²SCAN puts the magnetic metals Cr, Fe and Co too low in energy beside many of their compounds, so one that has been made can seem unstable, most of all where that element is among its competing phases.", "r²SCAN can give a metal moments that are too large, or that the real one lacks, and can choose the wrong order."], "caution": "Some of these results are doubtful; see the notes after them.", "values": {"sites": {"Er": {"Vzz_1e21_V_per_m2": null}, "Co": {"Vzz_1e21_V_per_m2": -1.97, "asymmetry": 0.31, "Vzz_axis": "at right angles to c", "isotope": "59Co", "quadrupole_coupling_size_MHz": 20.0, "highest_NQR_line_MHz": 4.25}, "Ge1": {"Vzz_1e21_V_per_m2": -10.0, "asymmetry": 0.13, "isotope": "73Ge", "quadrupole_coupling_size_MHz": 47.5, "highest_NQR_line_MHz": 7.91}, "Ge2": {"Vzz_1e21_V_per_m2": -15.1, "asymmetry": 0.08, "isotope": "73Ge", "quadrupole_coupling_size_MHz": 71.4, "highest_NQR_line_MHz": 11.9}, "Ge3": {"Vzz_1e21_V_per_m2": -10.5, "asymmetry": 0.03, "isotope": "73Ge", "quadrupole_coupling_size_MHz": 49.8, "highest_NQR_line_MHz": 8.3}}}, "structure": {"cell": {"a": 5.055, "c": 7.765}, "sites": [["Er", "1a", 0, 0, 0], ["Co", "6i", 0.5, 0, 0.2507], ["Ge", "2c", "1/3", "2/3", 0], ["Ge", "2d", "1/3", "2/3", 0.5], ["Ge", "2e", 0, 0, 0.3447]], "relaxed_in": "r²SCAN", "starting_structure": "a calculated one from the Materials Project"}, "ground_state": {"method": "r²SCAN", "program": "our DFT code", "energy_above_hull_meV_per_atom": 67, "magnetic_order_without_4f_moments": "antiferromagnetic"}, "notes_on_the_results": {"notes": ["In 10²¹ V/m², Vzz comes out as −7.07 (asymmetry 0.01) at Er. That isn't given as a value, since the 4f electrons are frozen as a round shell, which leaves out their own gradient.", "By Löwdin's projections, Co's d orbitals hold 7.97 electrons, and dxy + dx²−y² − (dxz + dyz)/2 − dz² is +0.04, with z along the axis of Vzz. These counts move charge from anions to cations, so they compare only between sites with like neighbours, and to about 0.03 electron. A positive imbalance makes Vzz more positive, but uneven p orbitals, which aren't counted, often outweigh it.", "At Ge1, Ge2 and Ge3, a coarser mesh of k-points may change the gradient by up to a quarter, or by 0.04 × 10²¹ V/m² where it is small.", "The gradients are those of the magnetic state, whose order, uneven filling of the orbitals or slight distortion can give a site a gradient or an asymmetry that the structure's symmetry forbids. Where it makes a site's atoms differ, the largest is given. Vzz runs from −1.97 to −1.76 at Co. An NQR line leaves out the hyperfine field of that order, which would split it."]}, "run_times": {"this_property": ["Our DFT code, r²SCAN single point with electric field gradients, 2 runs (13 atoms, spin-polarised): 3.5 min (600 k-points) and 5.5 min (1,080 k-points) on 16 vCPUs (AMD EPYC).", "Our DFT code, r²SCAN single point, 2 runs (13 atoms, 600 k-points, spin-polarised): 2.2 to 3.6 min each on 16 vCPUs (AMD EPYC).", "Together these used 4.0 vCPU-hours."]}}